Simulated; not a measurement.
{"series": "Binding of C₆H₅N₃, to give Ni(II) with n × benzotriazole, at a net charge of +2", "what_changes": "the number of ligands, n", "about": "These values are gathered from the members' own records, and the series may have further members that aren't given here. A pair of members is compared in the methods that have both. The methods disagree on it if two put it in opposite orders, each by more than any stated margin, and it's otherwise too close to tell if one is within that margin. Signs are counted likewise. A percentage is null where the mean size is within the margin. Agreement between methods doesn't show that they're right.", "quantities": [{"quantity": "log₁₀ K of binding, with 12 outer waters", "methods_and_checks": ["Single points in def2-TZVPD and SMD water, with any CCSD(T) in a local approximation (DLPNO) and near its basis limit, on B3LYP-D4's structures and vibrations of the lowest forms that a learned potential proposed, at 25 °C. Any CCSD(T) has ωB97M-V's outer waters. All methods share their arrangements, which scatter by about 6 kJ/mol a solute, so small differences between members may be chance. Against 553 binding constants that were measured, or follow from measured constants, ωB97M-V's values with 12 outer waters were 2.5 powers of ten off on average (50% of their mean size), with a mean error of +1.8. The other methods' average misses were: PBE0-D3(BJ) 3.3, r²SCAN-D4 2.9, CCSD(T) 2.5 (on 131). Between like-charged cases that differ only in the ion or the ligand, the 2741 changes were off by 67% of their measured mean size, and 92% of the 1754 of a power of ten or more had the right sign. Within one oxidation state, the 2708 changes were off by 67% of their measured mean size, and 92% of the 1736 of a power of ten or more had the right sign. The check of ωB97M-V, whose marks were 2 powers of ten, 50% and 85%, was missed."], "members": [{"member": "n = 1", "note": "[Ni(H₂O)₆]²⁺ + C₆H₅N₃ ⇌ [Ni(C₆H₅N₃)(H₂O)₅]²⁺ + H₂O.", "ωB97M-V": 2.6, "PBE0-D3(BJ)": 2.0, "r²SCAN-D4": 2.2}, {"member": "n = 2", "note": "[Ni(C₆H₅N₃)(H₂O)₅]²⁺ + C₆H₅N₃ ⇌ [Ni(C₆H₅N₃)₂(H₂O)₄]²⁺ + H₂O.", "ωB97M-V": 1.5, "PBE0-D3(BJ)": 2.2, "r²SCAN-D4": 1.7}], "agreement": {"margin": 0.5, "all methods": {"on_each_member's_sign": {"agree": 2, "disagree": 0}, "on_each_pair's_order": {"agree": 0, "disagree": 0, "too_close_to_tell": 1}}, "PBE0-D3(BJ) against ωB97M-V": {"on_each_member's_sign": {"agree": 2, "disagree": 0}, "on_each_pair's_order": {"agree": 0, "disagree": 0, "too_close_to_tell": 1}, "mean_difference": 0.05, "mean_absolute_difference_as_percent_of_the_mean_size": 31.7, "mean_absolute_difference_in_changes_between_members_as_percent_of_their_mean_size": 118.2}, "r²SCAN-D4 against ωB97M-V": {"on_each_member's_sign": {"agree": 2, "disagree": 0}, "on_each_pair's_order": {"agree": 0, "disagree": 0, "too_close_to_tell": 1}, "mean_difference": -0.1, "mean_absolute_difference_as_percent_of_the_mean_size": 14.6, "mean_absolute_difference_in_changes_between_members_as_percent_of_their_mean_size": 54.5}}}, {"quantity": "log₁₀ K of binding, with no outer waters", "methods_and_checks": ["Single points in def2-TZVPD and SMD water, with any CCSD(T) in a local approximation (DLPNO) and near its basis limit, on B3LYP-D4's structures and vibrations of the lowest forms that a learned potential proposed, at 25 °C. Each species' form was chosen by ωB97M-V, allowing for outer waters, and so needn't be its lowest without them, or in another method. Against 553 binding constants that were measured, or follow from measured constants, ωB97M-V's values with no outer waters were 9.3 powers of ten off on average (185% of their mean size), with a mean error of +9.3. The other methods' average misses were: PBE0-D3(BJ) 10.0, r²SCAN-D4 10.1, LC-ωPBE-D3(BJ) 10.4, CCSD(T) 9.1 (on 188). Between like-charged cases that differ only in the ion or the ligand, the 2741 changes were off by 121% of their measured mean size, and 93% of the 1754 of a power of ten or more had the right sign. Within one oxidation state, the 2708 changes were off by 120% of their measured mean size, and 93% of the 1736 of a power of ten or more had the right sign. The check of ωB97M-V, whose marks were 2 powers of ten, 50% and 85%, was missed."], "members": [{"member": "n = 1", "note": "[Ni(H₂O)₆]²⁺ + C₆H₅N₃ ⇌ [Ni(C₆H₅N₃)(H₂O)₅]²⁺ + H₂O.", "ωB97M-V": 1.9, "PBE0-D3(BJ)": 2.5, "r²SCAN-D4": 2.3, "LC-ωPBE-D3(BJ)": 3.2}, {"member": "n = 2", "note": "[Ni(C₆H₅N₃)(H₂O)₅]²⁺ + C₆H₅N₃ ⇌ [Ni(C₆H₅N₃)₂(H₂O)₄]²⁺ + H₂O.", "ωB97M-V": 2.2, "PBE0-D3(BJ)": 1.9, "r²SCAN-D4": 2.3, "LC-ωPBE-D3(BJ)": 3.1}], "agreement": {"margin": 0.5, "all methods": {"on_each_member's_sign": {"agree": 2, "disagree": 0}, "on_each_pair's_order": {"agree": 0, "disagree": 0, "too_close_to_tell": 1}}, "PBE0-D3(BJ) against ωB97M-V": {"on_each_member's_sign": {"agree": 2, "disagree": 0}, "on_each_pair's_order": {"agree": 0, "disagree": 0, "too_close_to_tell": 1}, "mean_difference": 0.15, "mean_absolute_difference_as_percent_of_the_mean_size": 22.0, "mean_absolute_difference_in_changes_between_members_as_percent_of_their_mean_size": null}, "r²SCAN-D4 against ωB97M-V": {"on_each_member's_sign": {"agree": 2, "disagree": 0}, "on_each_pair's_order": {"agree": 0, "disagree": 0, "too_close_to_tell": 1}, "mean_difference": 0.25, "mean_absolute_difference_as_percent_of_the_mean_size": 12.2, "mean_absolute_difference_in_changes_between_members_as_percent_of_their_mean_size": null}, "LC-ωPBE-D3(BJ) against ωB97M-V": {"on_each_member's_sign": {"agree": 2, "disagree": 0}, "on_each_pair's_order": {"agree": 0, "disagree": 0, "too_close_to_tell": 1}, "mean_difference": 1.1, "mean_absolute_difference_as_percent_of_the_mean_size": 53.7, "mean_absolute_difference_in_changes_between_members_as_percent_of_their_mean_size": null}}}, {"quantity": "the product's shortest bond from the centre to that ligand, in Å", "methods_and_checks": ["B3LYP-D4 in C-PCM water, with no outer waters. Each species' form was chosen by ωB97M-V, allowing for outer waters, and so needn't be its lowest without them, or in another method."], "members": [{"member": "n = 1", "note": "In [Ni(C₆H₅N₃)(H₂O)₅]²⁺.", "B3LYP-D4": 2.052}, {"member": "n = 2", "note": "In [Ni(C₆H₅N₃)₂(H₂O)₄]²⁺.", "B3LYP-D4": 2.06}]}]}